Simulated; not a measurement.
{"formula": "Mg3CdTe4", "space_group": "P-43m", "property": "surface energy and band edges", "of": {"face": "(1 0 0)", "termination": "half a plane of Mg, with 2 Te at 1.59 Å beneath it as cut"}, "method": {"name": "r²SCAN+rVV10 on a slab, with HSE06 for the band edges that are marked so", "program": "dft", "known_error": "In our tests on ten faces, ionisation energies were on average 0.4 eV off in HSE06 and 0.8 in r²SCAN, and up to 1.1 and 1.7 too low (MgO), and seven faces' affinities 0.3 and 0.4 eV off on average, and up to 0.9 and 1.2; the surface energy is untested."}, "notes": ["The band edges are the crystal's own, and leave out the face's states in the gap.", "The cut leaves half of one plane on each side, and a face that ends in a whole plane can have very different values.", "The cut breaks 9.6 Mg–Te (2.79 Å) bonds per nm², for the two new faces together.", "The slab is bare and stoichiometric. A learned potential (PET-OMat) chose its cut and starting positions, from which r²SCAN+rVV10 relaxed it, with its middle held. A reconstruction may have been missed.", "The remaining notes are on the crystal's structure and ground state.", "The gap in r²SCAN+rVV10 is typically 20 to 30% too narrow, by our tests.", "With spin–orbit coupling a gap in r²SCAN+rVV10 is usually too narrow, so it needn't be nearer the real one than the gap without."], "caution": "Some of these results are doubtful; see the notes after them.", "values": {"surface_energy_J_per_m2": 0.62, "ionisation_energy_eV": 6.98, "electron_affinity_eV": 4.57, "ionisation_energy_hse06_eV": 7.2, "electron_affinity_hse06_eV": 4.45, "gap_at_face_eV": 1.63, "filled_surface_states_above_valence_top_eV": 0.78, "tensile_surface_stress_averaged_over_directions_N_per_m": -0.4, "outer_atoms_move_out_from_slab_middle_A": {"Mg": -2.54}}, "structure": {"cell": {"a": 6.458}, "sites": [["Mg", "3c", 0, 0.5, 0.5], ["Cd", "1a", 0, 0, 0], ["Te", "4e", 0.253, 0.253, 0.253]], "relaxed_in": "r²SCAN+rVV10", "starting_structure": "an ordered model of a disordered alloy, made by putting other elements into a structure from the Materials Project or the Crystallography Open Database and relaxing it with the learned potential PET-OMat", "slab": {"atoms": 24, "thickness_A": 19.4, "surface_cell": {"a": 6.46, "b": 6.46, "gamma": 90.0}}}, "ground_state": {"method": "r²SCAN+rVV10", "program": "dft", "energy_above_hull_meV_per_atom": 2, "magnetic_order": "none"}, "notes_on_the_results": {"notes": ["Relaxing moves Mg atoms by up to 2.5 Å, so the values are of a face that has rearranged, and may no longer end as it was cut.", "The values leave out spin–orbit coupling, which takes the crystal's gap from 2.41 to 2.15 eV, and can move both band edges.", "Another cut of this face gives 0.55 J/m², as the mean of its two sides."]}, "run_times": {"this_property": ["The learned potential PET-OMat, first guess at the structure, which DFT may not use (8 atoms): 7 s on 4 vCPUs (Intel Xeon).", "The learned potential PET-OMat, screening and relaxations of candidate slabs, 3 runs (at most 128 atoms): from 74 s (1 face) to 3.6 min (9 faces) on 16 vCPUs (AMD EPYC), summing to 6.5 min.", "r²SCAN+rVV10 single point, 10 runs (cell with vacuum): from 12 s (32 atoms, 2 k-points) to 62 s (48 atoms, 8 k-points) on 16 vCPUs (AMD EPYC), summing to 5.1 min.", "r²SCAN+rVV10 single point, 8 runs: from 10 s (8 atoms, 72 k-points) to 27 s (24 atoms, 4 k-points, cell with vacuum) on 4 vCPUs, summing to 2.0 min.", "r²SCAN+rVV10 relaxation in a fixed cell, 8 runs (cell with vacuum): from 12 s (16 atoms, 9 k-points, 4 steps) to 91 s (48 atoms, 6 k-points, 6 steps) on 16 vCPUs (AMD EPYC), summing to 4.9 min.", "r²SCAN+rVV10 single point with band energies, 4 runs (cell with vacuum): from 19 s (24 atoms, 16 k-points, bands at 11 k-points) to 2.2 min (48 atoms, 8 k-points, bands at 17 k-points) on 16 vCPUs (AMD EPYC), summing to 4.1 min.", "r²SCAN+rVV10 single point with band energies (8 atoms, 32 k-points, bands at 1 k-point): 7 s on 4 vCPUs (AMD EPYC).", "HSE06 single point (8 atoms, 32 k-points): 7 s on 16 vCPUs (AMD EPYC).", "HSE06 single point, 4 runs (cell with vacuum): from 89 s (16 atoms, 4 k-points) to 6.4 min (24 atoms, 4 k-points) on 16 vCPUs (AMD EPYC), summing to 15 min.", "Together these used 9.6 vCPU-hours.", "These runs were for 4 cuts of its faces together."]}}